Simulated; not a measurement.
{"formula": "K3Mo2Cl9", "space_group": "P6_3/m", "property": "refractive index and optical absorption", "method": {"name": "r²SCAN+U+rVV10 by independent particles, moved to HSE06's gap, without excitons, local fields, phonons or spin–orbit coupling", "program": "dft", "known_error": "We have no test on magnets, and in our tests on 54 other crystals with direct gaps over 1.2 eV, it missed the refractive index measured below the gap by 3% on average."}, "notes": ["In a magnet one shift for all transitions is crude, and those within an ion's own shell, which colour many such crystals, are missing.", "The onsets share the error of HSE06's gap. In our one test on a magnet of a 4d or 5d metal HSE06's gap was about 2 eV wider than the measured one, and in 44 magnetic insulators of 3d metals it missed by 0.7 eV on average.", "The remaining notes are on the crystal's structure and ground state.", "r²SCAN+U+rVV10 can choose the wrong magnetic order, or give one to a crystal that really has none."], "caution": "The crystal's structure or ground state is in some doubt; see the notes after the results.", "structure": {"cell": {"a": 6.967, "c": 17.639}, "sites": [["K", "2a", 0, 0, 0.25], ["K", "4f", "1/3", "2/3", 0.0611], ["Mo", "4f", "1/3", "2/3", 0.6616], ["Cl", "6h", -0.0046, 0.4574, 0.25], ["Cl", "12i", 0.1245, 0.3378, 0.5868]], "relaxed_in": "r²SCAN+U+rVV10 (U = 2.7 eV on Mo)", "starting_structure": "a measured one from the Crystallography Open Database"}, "values": {"refractive_index_at_long_wavelengths": 1.84, "electronic_permittivity": 3.4, "refractive_index_at_589_nm": 1.89, "refractive_index_at_589_nm_by_polarisation": {"across c": 1.88, "along c": 1.92}, "birefringence_at_long_wavelengths": 0.031, "birefringence_at_589_nm": 0.038, "abbe_number": 23, "onset_of_direct_absorption_at_1_per_μm_eV": 3.89, "onset_above_band_gap_eV": 0.29, "onset_of_direct_absorption_at_10_per_μm_eV": 4.31, "direct_absorption_at_589_nm_per_μm": 0, "efficiency_of_an_ideal_solar_cell_0.5_μm_thick_by_direct_absorption_percent": 0.2}, "ground_state": {"method": "r²SCAN+U+rVV10", "program": "dft", "energy_above_hull_meV_per_atom": 16, "magnetic_order": "antiferromagnetic"}, "notes_on_the_results": {"notes": ["The least direct gap is 3.67 eV, as in HSE06. The band gap in HSE06 is 3.60 eV, and without phonons nothing is absorbed between the two.", "The transition across r²SCAN+U+rVV10's least direct gap, at M, is forbidden or nearly so: its Kane energy 2|p|²/m is under 0.01 eV. The first transition at that point whose mean Kane energy is 1 eV or more lies 1.31 eV higher.", "Some polarisation reaches 1 per μm at 3.83 eV, and at 3.92 eV all of them do, a spread of 0.09 eV. By axis, it is first reached at 3.92 eV across c and 3.83 eV along c.", "Up to 11 eV, the mean ε₂, smoothed, has 5 peaks, of which the lowest in energy and the most prominent are 1.1 at 4.4 eV, 2.4 at 5.1 eV, 4.5 at 6.1 eV and 2.7 at 7.5 eV.", "The remaining notes are on the crystal's structure and ground state.", "Its cell's c ends 6% longer than in the measured structure from which it began, which is beyond the usual error.", "The gap in r²SCAN+U+rVV10 may be too narrow, but a U on Mo or W can also open a gap in a crystal that is really a metal.", "A U works against bonds between atoms of Mo or W, and favours moments in their place: in our tests with r²SCAN, it removed the pairs of MoO₂'s measured structure, and took the real La₂Mo₂O₇ from 9 to 67 meV per atom above the hull. Here such atoms have moments and lie near enough to bond, so those moments, the structure and any gap may be false, and the crystal may seem more stable than it is."]}, "run_times": {"this_property": ["HSE06 single point with band energies (28 atoms, 18 k-points, bands at 2 k-points, spin-polarised): 91 s on 32 vCPUs (AMD EPYC).", "PBEsol+U single point (28 atoms, 9 k-points, spin-polarised): 31 s on 4 vCPUs (AMD EPYC).", "HSE06 single point (28 atoms, 18 k-points, spin-polarised): 3.2 min on 32 vCPUs (AMD EPYC).", "r²SCAN+U+rVV10 single point with independent-particle optics, 2 runs (28 atoms, 108 k-points, spin-polarised): 2.1 min (1 k-point for the optics, 86 empty bands) and 44 min (153 empty bands) on 16 vCPUs (AMD EPYC).", "Together these used 15 vCPU-hours."]}}